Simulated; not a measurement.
{"formula": "Np2Au3Al4Si2", "space_group": "Cmmm", "property": "plasma frequency and Fermi velocity", "method": {"name": "r²SCAN", "program": "The DFT code and BoltzTraP2 26.3.1", "known_error": "In our tests on 28 metals, its plasma frequencies missed the measured ones by 13% in the median and were mostly too high, most of all in the magnets Fe and FeSn, at 1.7 and 2.6 times the measured."}, "notes": ["BoltzTraP2 interpolated the bands from 2730 irreducible k-points. The sums over the Fermi surface are at 300 K, without spin–orbit coupling. The plasma frequency is Drude's, unscreened. All electrons are taken to have one mean free path λ, which isn't calculated. Correlations that make electrons heavier are left out.", "In reality an actinide's 5f bands are much changed by spin–orbit coupling and by correlation, which are left out, so these figures are only a rough guide wherever those bands reach the Fermi level.", "These are the figures of the magnetic order that is given, and can change much with that order.", "The remaining notes are on the crystal's structure and ground state.", "A partly filled 5f shell has several states in r²SCAN, and a calculation can end in one that is up to 0.1 eV per atom above the lowest, with another gap and another ranking of the magnetic orders. In our tests, r²SCAN's volumes for metals with moments on uranium, plutonium or americium ran from 6% too small to 15% too large.", "The ground state's moments on neptunium are the spins alone, without the orbital moments that spin–orbit coupling brings. The real moments on neptunium, and their order, may be quite different, and in many such metals they vanish.", "DFT can miss strong correlation in the 5f bands of neptunium, so the real states at the Fermi level may be quite different.", "r²SCAN can give a metal moments that are too large, or that the real one lacks, and can choose the wrong order."], "caution": "The crystal's structure or ground state is in some doubt; see the notes after the results.", "structure": {"cell": {"a": 4.237, "b": 23.865, "c": 4.234}, "sites": [["Np", "4i", 0, 0.1794, 0], ["Au", "2a", 0, 0, 0], ["Au", "4j", 0, 0.3764, 0.5], ["Al", "4i", 0, 0.4373, 0], ["Al", "4j", 0, 0.0628, 0.5], ["Si", "4j", 0, 0.2741, 0.5]], "relaxed_in": "r²SCAN", "starting_structure": "a guess, made by putting other elements into another crystal's structure, and relaxing or resizing it with learned potentials"}, "values": {"plasma_frequency_eV": 3.98, "rms_fermi_velocity_1e5_m_per_s": 5.75, "resistivity_times_mean_free_path_1e-16_ohm_m2": 19.1, "lowest_plasma_frequency_eV": 2.82, "highest_plasma_frequency_eV": 4.75, "resistivity_times_mean_free_path_along_best_axis_1e-16_ohm_m2": 14.0, "resistivity_times_mean_free_path_along_worst_axis_1e-16_ohm_m2": 32.7, "spin_polarisation_of_current_percent": -12}, "ground_state": {"method": "r²SCAN", "program": "dft", "energy_above_hull_meV_per_atom": 0, "magnetic_order": "ferromagnetic", "kind_of_order_is_decided_in_this_method": false}, "notes_on_the_results": {"notes": ["The plasma frequency is 4.75 eV along c, 4.11 along a and 2.82 along b, with a root mean square of 3.98.", "The resistivity times λ is 14.0 × 10⁻¹⁶ Ω m² along c, 18.2 along a and 32.7 along b, with a harmonic mean of 19.1.", "The mean plasma frequency is 2.64 eV for the majority spin and 2.97 eV for the minority spin, which add in squares. In these sums the two spins have 0.20 and 0.16 states per eV and atom, with root-mean-square velocities of 5.14 and 6.42 × 10⁵ m/s. With one relaxation time, the current's spin polarisation is 12%, in favour of the minority spin.", "The remaining notes are on the crystal's structure and ground state.", "The magnetic order is undecided, since an order that lay near or below parallel spins in rougher runs has no final run on this structure.", "Relaxing the crystal in its magnetic order failed or led to another order, so its structure is not its own minimum.", "A distortion to a lower symmetry strains the crystal by up to 0.3% and shifts atoms by up to 0.02 Å, which is averaged out in the structure that is given.", "Spin–orbit coupling takes the ground state's density of states at the Fermi level from 0.36 to 0.43 per eV per atom."]}, "run_times": {"this_property": ["r²SCAN single point with band energies, 20 runs (22 atoms, 210 k-points, spin-polarised): from 3.2 min (bands at 180 k-points) to 10 min (bands at 334 k-points) on 16 vCPUs, summing to 2.5 h.", "BoltzTraP2, band interpolation and Boltzmann transport, 5 runs (22 atoms): from 5 s (20 bands, 360 irreducible k-points) to 40 s (21 bands, 2,730 irreducible k-points) on 4 vCPUs (AMD EPYC), summing to 69 s.", "Together these used 40 vCPU-hours."]}}